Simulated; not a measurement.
{"formula": "CaCoFeF6", "space_group": "P4_2nm", "property": "relaxed structure and formation energy", "method": {"name": "r²SCAN+U (U = 2.3 eV on Co and 2.5 eV on Fe)", "program": "dft", "known_error": "On oxides and halides with a U in our tests, it missed measured formation enthalpies by 0.03 eV per atom and volumes by 1% on average. Its competing phases and elements may have used any of our builds. Put on one zero, their energies agreed within 0.13 meV per atom in nine of ten, but about one magnetic run in fifty ended in another state."}, "notes": ["A learned potential took the relaxation's first steps, and DFT finished it. No distortion of lower symmetry was looked for, except any that an order of spins or orbitals brings, so the crystal may be unstable against one.", "The hull is built from a list of measured and predicted phases of these elements, in the same method. Most of those were relaxed by a learned potential and then loosely by DFT, which in a few left the potential's cell as it was.", "The energies of the metals with a U, and of O₂, F₂ and Cl₂, each have a shift that is fitted to measured formation enthalpies.", "In our tests on fluorides of Cr and Co, the method favoured the metal's higher valence by about 0.2 eV per metal atom, which bears on the energy above the hull.", "A label such as F1 counts that element's sites, in the structure's order.", "The formation energy is relative to fcc Ca, Co's fitted energy, Fe's fitted energy and F₂'s fitted energy.", "Our list of phases has no other structure of this formula, so none was compared.", "In our tests on five chlorides and bromides, the gap in r²SCAN with a U was up to 1.5 eV too narrow. We have tested no fluoride, whose gap may be several eV too narrow.", "r²SCAN+U can choose the wrong magnetic order, or give one to a crystal that really has none."], "caution": "Some of these results are doubtful; see the notes after them.", "values": {"formation_energy_eV_per_atom": -3.012, "energy_above_hull_meV_per_atom": 41, "band_gap_eV": 2.74, "gap_is_direct": false, "least_direct_gap_eV": 3.42, "density_g_per_cm3": 3.77, "volume_Å3_per_atom": 13.17, "magnetic_order": "ferrimagnetic", "kind_of_order_is_decided_in_this_method": true, "net_moment_μB_per_formula_unit": 1.0, "dimensions_of_bonding": 3, "is_polar": true, "nearest_neighbours_Å": {"Co–F": 2.02, "Fe–F": 2.03, "Ca–F": 2.2}, "neighbours": {"Ca": "6 F (2 at 2.20, 2 at 2.25 and 2 at 2.27 Å) [CaF₆ octahedron, angles 77 to 102°]", "Co": "6 F (2 at 2.02, 2 at 2.06 and 2 at 2.10 Å) [CoF₆ octahedron, angles 75 to 100°]", "Fe": "6 F (2 at 2.03, 2 at 2.11 and 2 at 2.13 Å) [FeF₆ octahedron, angles 73 to 102°]", "F1": "1 Co at 2.06 Å, 1 Fe at 2.11 Å and 1 Ca at 2.20 Å", "F2": "1 Fe at 2.03 Å, 1 Co at 2.10 Å and 1 Ca at 2.27 Å", "F3": "1 Co at 2.02 Å, 1 Fe at 2.13 Å and 1 Ca at 2.25 Å"}, "shortest_distances_of_other_pairs_Å": {"Ca–Co": 3.32, "Ca–Fe": 3.32, "Co–Fe": 3.34}, "lowest_mixture_of_other_formulas": [{"formula": "CaF2", "space_group": "Fm-3m", "share_of_atoms": 0.333, "formation_energy_eV_per_atom": -4.259, "structure_is_from": "the Materials Project"}, {"formula": "CoF2", "space_group": "P4_2/mnm", "share_of_atoms": 0.333, "formation_energy_eV_per_atom": -2.363, "structure_is_from": "the Materials Project"}, {"formula": "FeF2", "space_group": "P4_2/mnm", "share_of_atoms": 0.333, "formation_energy_eV_per_atom": -2.537, "structure_is_from": "the Materials Project"}], "energy_above_that_mixture_meV_per_atom": 41}, "structure": {"cell": {"a": 4.874, "c": 9.98}, "sites": [["Ca", "2a", 0, 0, 0], ["Co", "2a", 0, 0, 0.3327], ["Fe", "2a", 0, 0, 0.6671], ["F", "4c", 0.1811, 0.1811, 0.4968], ["F", "4c", 0.2054, 0.2054, 0.1775], ["F", "4c", 0.2071, 0.2071, 0.8261]], "relaxed_in": "r²SCAN+U (U = 2.3 eV on Co and 2.5 eV on Fe)", "before_relaxation": {"source": "a calculated one from the Alexandria database", "space_group": "P4_2nm", "cell": {"a": 4.944, "c": 10.051}, "sites": [["Ca", "2a", 0, 0, 0], ["Co", "2a", 0, 0, 0.3331], ["Fe", "2a", 0, 0, 0.6673], ["F", "4c", 0.1815, 0.1815, 0.497], ["F", "4c", 0.2046, 0.2046, 0.1777], ["F", "4c", 0.2076, 0.2076, 0.826]]}}, "notes_on_the_results": {"notes": ["Through its 6 F, Ca shares edges with 1 Co and 1 Fe, and corners with 4 Co and 4 Fe. Through its 6 F, Co shares edges with 1 Ca and 1 Fe, and corners with 4 Ca and 4 Fe. Through its 6 F, Fe shares edges with 1 Ca and 1 Co, and corners with 4 Ca and 4 Co.", "Occupations of the d shells' natural orbitals, out of 1 for each spin, with U = 2.3 eV on Co and 2.5 eV on Fe: Co, majority 1.00 × 5 and minority 1.00 × 2, 0.09, 0.08, 0.03; Fe, majority 1.00 × 4, 0.99 and minority 0.99, 0.09, 0.06, 0.03 × 2.", "The electrons with a U may settle in several states, and this is the lowest that a search found in this cell.", "The band gap runs from the top of the valence bands at A in the minority spin to the bottom of the conduction bands at a point near k = (0.31, 0.31, 0) in the other. The least direct gap within one spin lies at Γ. Here k is in the reciprocal axes of the conventional cell."]}, "run_times": {"relaxation_and_ground_state": ["The learned potential PET-OMat, first guess at the structure, which DFT may not use (18 atoms): 12 s on 4 vCPUs (AMD EPYC).", "r²SCAN+U single point, 17 runs: from 14 s (18 atoms, 32 k-points, spin-polarised, light settings) to 49 s (18 atoms, 75 k-points, spin-polarised) on 4 vCPUs (AMD EPYC), summing to 8.3 min.", "r²SCAN+U single point, 8 runs (spin-polarised): from 16 s (36 atoms, 32 k-points, light settings) to 27 s (18 atoms, 192 k-points) on 16 vCPUs (AMD EPYC), summing to 2.5 min.", "r²SCAN+U search for the lowest filling of the orbitals, 2 runs (18 atoms, 18 k-points, spin-polarised, light settings): 20 s to 5.5 min each on 4 vCPUs (AMD EPYC).", "r²SCAN+U relaxation (18 atoms, 75 k-points, spin-polarised, 5 steps): 18 s on 16 vCPUs (AMD EPYC).", "r²SCAN+U single point with band energies, 2 runs (18 atoms, 192 k-points, spin-polarised): 19 s (bands at 20 k-points) and 33 s (bands at 48 k-points) on 16 vCPUs (AMD EPYC).", "Together these used 1.9 vCPU-hours."]}}